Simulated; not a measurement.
{"formula": "BaSrAs4", "space_group": "Pm", "property": "lattice thermal conductivity", "of": {"temperature_K": 600}, "method": {"name": "the phonons' Boltzmann equation with three-phonon, four-phonon and isotope scattering but none by electrons, and wave-like tunnelling between branches, on forces from r²SCAN+rVV10", "program": "The DFT code, phono3py 4.13 and FourPhonon 1.3, with our own scripts for the force constants", "known_error": "In our test of r²SCAN near 300 K on 7 crystals with such strongly damped phonons, it was typically a factor of 1.4 from the measured value, and mostly too low. None of those was a metal or a magnet, or held hydrogen."}, "notes": ["Ba and Sr are ordered here on sites with like surroundings, over which a real sample may mix them at random. The conductivity is the ordered model's. Scattering by disorder is left out, so the disordered alloy's may be several times lower, above all where it mixes unlike masses.", "The conductivity is a mean over directions, for the perfect lattice as it is at 0 K, whether or not that survives to this temperature.", "The force constants were fitted to the forces in 244 randomly displaced supercells, without the long-range forces of Born charges, which need a gap.", "The strongest bonds set the cubic forces' share, which says little of a loosely held atom.", "The carriers' medians are weighted by the heat that each mode carries, and that of the free path needn't be the product of the other two. These medians follow whichever modes still carry the heat, so more scattering can raise them.", "The carriers' speed along a direction is only its part that way, and the figures that name no direction are of the mean.", "Branches are counted from the lowest at each wavevector.", "The phonons' mesh has 1,995 wavevectors, and a listed mode's share of the heat is that of all its equivalent wavevectors together. The modes nearest Γ also stand for the longer waves that the mesh misses, so their shares, and those of the lowest frequencies, depend on the mesh.", "Tunnelling between branches is in the conductivity, and is left out of the shares of the heat and of the medians.", "An element's sites are numbered in the order in which the structure lists them.", "The heat capacity and the diffusivity too are the vibrations' alone.", "The supercells' electrons are smeared by 0.2 eV, which weakens any anomaly that comes from the Fermi surface.", "Wavevectors q are in the reciprocal axes of the conventional cell."], "caution": "Some of these results are doubtful; see the notes after them.", "structure": {"cell": {"a": 4.727, "b": 3.887, "c": 8.944, "beta": 98.73}, "sites": [["Ba", "1a", 0, 0, 0], ["Sr", "1b", 0.194, 0.5, 0.4472], ["As", "1a", 0.4349, 0, 0.7348], ["As", "1a", 0.6603, 0, 0.3326], ["As", "1b", 0.5467, 0.5, 0.1527], ["As", "1b", 0.7519, 0.5, 0.6924]], "relaxed_in": "r²SCAN+rVV10", "starting_structure": "a calculated one from the Open Quantum Materials Database"}, "values": {"conductivity_W_per_m_K": 1.3, "conductivity_by_axis_W_per_m_K": {"a": 1.0, "b": 2.1, "c": 0.71}, "principal_conductivities_W_per_m_K": [0.69, 1.0, 2.1], "isotopically_pure_conductivity_W_per_m_K": 1.3, "conductivity_in_100_nm_grains_W_per_m_K": 1.1, "conductivity_by_axis_within_one_100_nm_grain_W_per_m_K": {"a": 0.85, "b": 1.8, "c": 0.56}, "frequency_below_which_heat_is_carried_in_100_nm_grains_cm-1": {"50%": 52, "90%": 106}, "percent_of_heat_by_the_lowest_three_branches_in_100_nm_grains": 65, "lattice_thermal_diffusivity_mm2_per_s": 0.83, "isochoric_heat_capacity_MJ_per_m3_K": 1.52, "heat_carriers": {"median_free_path_nm": 7.5, "median_speed_km_per_s": 1.9, "median_lifetime_ps": 3.9, "percent_of_heat_capacity_that_carries_half_the_heat": 1.8}, "heat_carriers_along_the_best_direction": {"median_speed_km_per_s": 1.6, "median_lifetime_ps": 2.9, "percent_of_heat_capacity_that_carries_half_the_heat": 1.8}, "heat_carriers_along_the_worst_direction": {"median_speed_km_per_s": 1.3, "median_lifetime_ps": 6.0, "percent_of_heat_capacity_that_carries_half_the_heat": 0.4}, "frequency_below_which_heat_is_carried_cm-1": {"50%": 43, "90%": 101}, "percent_of_heat_by_frequency_cm-1": {"0 to 20": 21, "20 to 40": 25, "40 to 60": 19, "60 to 80": 14, "80 to 100": 10, "100 to 120": 6, "over 120": 5}, "percent_of_heat_by_branch": {"1": 22, "2": 22, "3": 27, "4": 6, "5": 5, "6": 6, "7 to 18": 12}, "modes_that_carry_the_most_heat": [{"branch": 3, "at": "q = (0, 1/19, 0)", "equivalent_wavevectors": 2, "frequency_cm-1": 20, "speed_km_per_s": 4.1, "lifetime_ps": 61, "percent_of_heat": 4.0}, {"branch": 3, "at": "q = (1/15, 0, 0)", "equivalent_wavevectors": 2, "frequency_cm-1": 17, "speed_km_per_s": 3.7, "lifetime_ps": 44, "percent_of_heat": 2.4}, {"branch": 3, "at": "q = (0, 0, 1/7)", "equivalent_wavevectors": 2, "frequency_cm-1": 18, "speed_km_per_s": 3.3, "lifetime_ps": 40, "percent_of_heat": 2.1}, {"branch": 3, "at": "q = (1/15, 1/19, 0)", "equivalent_wavevectors": 4, "frequency_cm-1": 28, "speed_km_per_s": 4.1, "lifetime_ps": 14, "percent_of_heat": 1.7}, {"branch": 3, "at": "q = (0, 1/19, 1/7)", "equivalent_wavevectors": 4, "frequency_cm-1": 28, "speed_km_per_s": 4.0, "lifetime_ps": 14, "percent_of_heat": 1.7}, {"branch": 1, "at": "q = (0, 1/19, 0)", "equivalent_wavevectors": 2, "frequency_cm-1": 9, "speed_km_per_s": 2.1, "lifetime_ps": 67, "percent_of_heat": 1.1}, {"branch": 1, "at": "q = (1/15, 1/19, 0)", "equivalent_wavevectors": 4, "frequency_cm-1": 12, "speed_km_per_s": 2.1, "lifetime_ps": 30, "percent_of_heat": 1.0}, {"branch": 3, "at": "q = (0, 2/19, 0)", "equivalent_wavevectors": 2, "frequency_cm-1": 38, "speed_km_per_s": 4.1, "lifetime_ps": 19, "percent_of_heat": 1.0}], "heat_capacity_weighted_anharmonic_linewidth_percent_of_frequency": 4.3, "cubic_forces_at_classical_thermal_displacements_percent_of_harmonic": 29, "four_phonon_percent_of_heat_carrying_phonons_scattering": 10, "tunnelling_percent_of_conductivity": 11}, "ground_state": {"method": "r²SCAN+rVV10", "program": "dft", "energy_above_hull_meV_per_atom": 35, "magnetic_order": "none"}, "notes_on_the_results": {"notes": ["The direction of the lowest principal value lies 5° from the normal to a and b.", "In r²SCAN+rVV10 the crystal has no gap, or one of under 0.1 eV. Heat that electrons carry, which is most of a good metal's, is left out, and so is their scattering of phonons. In our test, InAs, InSb and black phosphorus, whose calculated gaps are under 0.1 eV, came within 13% of their measured conductivities. Cu, TiC and θ-TaN came within 15% of the lattice's part in published calculations that have that scattering, but W was 4 times as high. Al was about 2 to 3.5 times as high as published even without it. TiN, HfN, TaC and NbC, which were checked for their high values, were 4 to 9 times as high as published lattice parts.", "The conductivity would be 12% higher without four-phonon scattering, and 3% lower in the relaxation-time approximation.", "Our own correction for the longest sound waves, which phono3py's mesh samples poorly, gives 9% of the conductivity.", "The grains' walls are taken to scatter every phonon. The conductivity in grains includes 0.14 W/(m K) of tunnelling, which was calculated again with the walls' scattering added to the modes' widths. The values by axis within one grain include tunnelling.", "Tunnelling isn't calculated again for the mean values without four-phonon scattering and with one isotope of each element, but is held at 0.13 W/(m K).", "By the fitted force constants, the lowest optical mode at Γ is 62 cm⁻¹, moving the atoms mostly along a, with 45% of its kinetic energy on As (20% on As2 and 20% on As3), 31% on Ba and 24% on Sr; and the lowest mode of the waves that double the cell, at q = (0, 0, 1/2), is 26 cm⁻¹, moving the atoms mostly along a, with 55% of its kinetic energy on As (19% on As1 and 18% on As4), 31% on Ba and 14% on Sr. Under 40 cm⁻¹ the fit can be off by tens of cm⁻¹, and can hide a weak instability. A mode can be low because its atoms are heavy, so these shares needn't show which atom is held most loosely.", "At 600 K its phonons are strongly damped. Heat then also shifts their frequencies, which is left out, and can change the value by a third or more.", "A separate calculation of its harmonic spectrum, by frozen waves, found no imaginary mode at its own wavevectors.", "The remaining notes are on the crystal's structure and ground state.", "The ground state's bands, in r²SCAN+rVV10, touch or overlap only slightly, and that functional can close a real gap."]}, "run_times": {"this_property": ["Drawing of randomly displaced supercells: 2 s on 4 vCPUs (AMD EPYC).", "r²SCAN+rVV10 single point, 248 runs: from 8 s (18 atoms, 36 k-points) to 34 s (30 atoms, 4×4×4 k-mesh) on 16 vCPUs, summing to 70 min.", "phono3py and FourPhonon, phonon Boltzmann transport with three-phonon scattering and randomly sampled four-phonon processes, after a fit of force constants to given forces (6 atoms, 1,995 three-phonon q-points): 5.0 min on 16 vCPUs (AMD EPYC).", "Together these used 20 vCPU-hours."]}}